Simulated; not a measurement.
{"formula": "La2Pd4Ge3As", "space_group": "P4mm", "property": "optical response and colour of a metal", "method": {"name": "r²SCAN", "program": "dft", "known_error": "In our tests on 21 metals, its reflectance near 633 nm missed the measured one by 4 percentage points in the median, but by 19 to 28 in copper, TiN and AuAl₂, and in an earlier test by 38 in VN."}, "notes": ["The spectrum is that of independent particles, without local fields or spin–orbit coupling. The free electrons' damping isn't calculated, but taken as 0.1 eV. The transitions between bands are smeared by 0.1 eV, and their lifetimes, which would smooth peaks and dips, are left out.", "A reflectance is a flat surface's at normal incidence, and the colour is that of its mirror reflection in daylight. They and ε are means over polarisations. The film is free-standing and has that mean ε, and the sunlight is AM1.5G. The sphere is far smaller than the wavelength, and a value for a range is a mean over photon energy.", "r²SCAN misplaces the f levels of La, so the transitions from or to them are unreliable.", "The lowest plasmon is taken as the first energy at which ε₁ rises through zero with an ε₂ under 2, or under 5 if that zero is sharp. The strongest peak of energy loss can lie far higher. Over 8 eV ε₁ often grazes zero, so the plasmon can be many eV wide, and another zero could have counted. Its energy hasn't been tested against measurement."], "values": {"unscreened_plasma_energy_of_free_electrons_eV": 4.7, "least_unscreened_plasma_energy_over_polarisations_eV": 4.15, "polarisation_of_plasmon_and_onset": "along c", "lowest_plasmon_eV": 14.17, "interband_onset_eV": null, "reflectance_percent": {"450 nm": 39, "550 nm": 46, "633 nm": 44, "650 nm": 44}, "permittivity_at_633_nm": {"ε1": 0.96, "ε2": 11}, "interband_ε2": {"0.5 eV": 40, "0.75 eV": 29, "1 eV": 21, "1.25 eV": 14, "1.5 eV": 11, "2 eV": 11, "3 eV": 8.7, "5 eV": 8.6}, "colour_CIELAB": {"L*": 73, "a*": -3, "b*": 6, "C*": 7}, "sunlight_absorbed_by_an_opaque_piece_percent": 46, "daylight_through_a_10_nm_film_percent": 37, "width_of_hyperbolic_range_eV": 0.0, "absorption_of_a_small_sphere_in_water_um2_per_um3": {"400 to 700 nm": 21, "700 to 1350 nm": 8.8}, "mean_interband_ε2_from_800_to_2500_nm": 21}, "structure": {"cell": {"a": 4.369, "c": 10.213}, "sites": [["La", "1a", 0, 0, 0], ["La", "1b", 0.5, 0.5, 0.4952], ["Pd", "2c", 0.5, 0, 0.2485], ["Pd", "2c", 0.5, 0, 0.7479], ["Ge", "1a", 0, 0, 0.3759], ["Ge", "1a", 0, 0, 0.6206], ["Ge", "1b", 0.5, 0.5, 0.8678], ["As", "1b", 0.5, 0.5, 0.1149]], "relaxed_in": "r²SCAN", "starting_structure": "a calculated one, made by putting other elements into a structure from the Materials Project or the Crystallography Open Database and relaxing it with the learned potential PET-OMat"}, "ground_state": {"method": "r²SCAN", "program": "dft", "energy_above_hull_meV_per_atom": 41, "magnetic_order": "none"}, "notes_on_the_results": {"notes": ["The free electrons' plasma energy is 4.70 eV (4.2 across c and 5.6 along c). The plasmon is given for light polarised along c, where the crystal conducts best. That polarisation's ε₁ first rises through zero at 2.73 eV, but with an ε₂ of 6.6 that is too damped to count as a plasmon. The lowest zero that is sharp, or has little loss, is the plasmon at 14.17 eV.", "For light polarised along c, the ε₂ of the transitions between bands is already over 1 at 0.3 eV, the lowest energy that is looked at, so no onset is given. A clear window, in which it stays under 1 just above the plasmon, is looked for only where the plasmon lies under 5 eV.", "At 633 nm, by axis, ε is 3.8 + 11i across c and −4.7 + 12i along c. Depending on the polarisation, it reflects 38% across c and 55% along c, a contrast of 17 points.", "The absorption of a small sphere of it in water has no strong, clear peak between 0.5 and 5 eV, but rises to 45 μm² per μm³ by 5 eV. The sphere's plasmon needs ε₁ near −3.5 and a small ε₂.", "From 1.61 eV to 2.73 eV, ε₁ is negative for one polarisation and positive for another, and that is the widest of several such stretches. But to count as hyperbolic it has to be larger in size than ε₂ in both, and no such range is 0.05 eV wide. Within that stretch it comes nearest at 2.09 eV, where ε is 5.2 + 11i across c and −5.2 + 11i along c."]}, "run_times": {"this_property": ["r²SCAN single point with independent-particle optics (10 atoms, 294 k-points, 147-point k-mesh for the optics, 179 bands, k·p interpolation between the k-points): 2.1 min on 4 vCPUs (AMD EPYC)."]}}